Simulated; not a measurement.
{"formula": "ErMoB4", "space_group": "Pbam", "property": "refractive index and optical absorption", "method": {"name": "r²SCAN by independent particles, moved to HSE06's gap, without excitons, local fields, phonons or spin–orbit coupling", "program": "our DFT code"}, "notes": ["The 4f electrons of Er are held in the core, so every transition from or to them is missing, and the real crystal can absorb light below these onsets.", "The onsets share the error of HSE06's gap. In our tests on six semiconductors with 4f electrons in the core, HSE06's gap was narrower than the measured one, mostly an edge of absorption, by 0.35 eV on average and by up to 0.6.", "Coordinates of k are in the reciprocal axes of the conventional cell.", "The remaining notes are on the crystal's structure and ground state.", "Er is calculated as trivalent, with its 4f electrons held in the core, so their moment and levels are left out. Its PAW file is pslibrary's, regenerated with an added f projector that was set by agreement with VASP.", "In an intermetallic compound, boride, carbide or silicide of a transition metal, the gap in r²SCAN can be too wide as well as too narrow."], "values": {"refractive_index_at_long_wavelengths": 5.34, "electronic_permittivity": 28.5, "refractive_index_at_589_nm": 3.84, "refractive_index_at_589_nm_by_polarisation": {"along a": 3.69, "along b": 3.98, "along c": 3.85}, "birefringence_at_long_wavelengths": 0.473, "birefringence_at_589_nm": 0.29, "abbe_number": null, "onset_of_direct_absorption_at_1_per_μm_eV": 0.68, "onset_above_band_gap_eV": 0.15, "onset_of_direct_absorption_at_10_per_μm_eV": 0.98, "direct_absorption_at_589_nm_per_μm": 55, "efficiency_of_an_ideal_solar_cell_0.5_μm_thick_by_direct_absorption_percent": 14.9}, "structure": {"cell": {"a": 5.993, "b": 11.574, "c": 3.6}, "sites": [["Er", "4g", 0.1277, 0.1494, 0], ["Mo", "4g", 0.1293, 0.4167, 0], ["B", "4h", 0.0235, 0.694, 0.5], ["B", "4h", 0.1144, 0.5478, 0.5], ["B", "4h", 0.1329, 0.9682, 0.5], ["B", "4h", 0.2127, 0.8137, 0.5]], "relaxed_in": "r²SCAN", "starting_structure": "a calculated one from the Materials Project"}, "ground_state": {"method": "r²SCAN", "program": "our DFT code", "energy_above_hull_meV_per_atom": 0, "magnetic_order_without_4f_moments": "none"}, "notes_on_the_results": {"notes": ["Every transition is moved up by 0.18 eV, which makes the least direct gap 0.66 eV, as in HSE06. The band gap in HSE06 is 0.53 eV, and without phonons nothing is absorbed between the two.", "The transition across r²SCAN's least direct gap, at a point near k = (0.31, 0, 0), is weak: its Kane energy 2|p|²/m is 0.73 eV, as a mean over polarisations (2.2 along a, 0.00 along b and 0.00 along c). The first transition at that point whose mean Kane energy is 1 eV or more lies 0.62 eV higher.", "Some polarisation reaches 1 per μm at 0.66 eV, and at 0.84 eV all of them do, a spread of 0.18 eV. By axis, it is first reached at 0.66 eV along a, 0.71 eV along b and 0.84 eV along c.", "Up to 8 eV, the mean ε₂, smoothed, has peaks of 29 at 1.2 eV and 27 at 1.8 eV.", "Light of 589 nm lies above the direct gap, so the index there is the real part of a complex one, which we haven't tested and which can change fast with the wavelength. The mean index doesn't rise from 656 nm to 486, where it is 4.60 and 3.65, so it has no Abbe number.", "Sunlight (AM1.5G) offers 65.7 mA/cm² above the band gap of 0.53 eV, of which a film 500 nm thick on a mirror, with no reflection at its front, absorbs 60.3 by direct transitions. With only the radiative loss of a perfect absorber with that gap, a film's efficiency would be 14.9%."], "on_the_method": {"known_error": "We have no test with 4f electrons held in the core, and in our tests on 54 other crystals with direct gaps over 1.2 eV, it missed the refractive index measured below the gap by 3% on average."}}, "run_times": {"this_property": ["Our DFT code, HSE06 single point with band energies (24 atoms, 64 k-points, bands at 6 k-points): 5.6 min on 16 vCPUs (AMD EPYC).", "Our DFT code, r²SCAN single point with independent-particle optics, 2 runs (24 atoms, 150 k-points): 32 s (1 k-point for the optics, 68 empty bands) and 17 min (100 empty bands) on 4 vCPUs (AMD EPYC).", "Together these used 2.7 vCPU-hours."]}}